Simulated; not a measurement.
{"reaction": "Mo(OiPr)4 → Mo(OH)(OiPr)3 + propene", "what": "Loss of an alkene from OiPr in tetraisopropoxomolybdenum, in the gas", "ligands": {"OiPr": "isopropoxo", "OH": "hydroxo"}, "about": "Each species is calculated as one uncharged molecule in vacuum, in its lowest form found, whatever its form in a real solid, liquid or vapour. Molecules are chosen to fill series, and some have never been made.", "series": ["Loss of an alkene from OiPr in M(OiPr)4, in the gas", "Loss of an alkene from X in MoX4, in the gas"], "method": {"program": "The DFT code, in Gaussian basis sets, with all electrons and scalar relativity (X2C).", "structures": "Shapes, conformers and spins were searched with the learned potential OrbMol-v2. The lowest few of each spin were then relaxed in PBE0-D3(BJ), which also gave the harmonic vibrations. That used x2c-TZVPPall on C and H, and the energies' basis on other atoms.", "energies": "Single points on those structures, each with a search for lower electronic states, in x2c-TZVPPall (quadruple zeta from K on) with added diffuse functions, and with no counterpoise correction. Open shells are unrestricted, and so is a singlet where that lowers it. Each species has the spin that is lowest in ωB97M-V, which is the main method. ωB97M(2) is a double hybrid. Its second-order term can fail badly for a partly filled d shell, above all in the first row.", "thermal_terms": "An ideal gas at 1 bar, of rigid rotors with PBE0-D3(BJ)'s unscaled harmonic vibrations. The entropy of modes under about 100 cm⁻¹ is damped by Grimme's formula. Only one conformer counts, so entropies and free energies of floppy molecules are rough. All the methods share these terms, and the spin–orbit shift.", "charges_and_bond_orders": "Intrinsic charges and spin populations come from the DFT code's own form of intrinsic atomic orbitals, and bond orders are Wiberg–Mayer indices in similar orbitals.", "spin_orbit_coupling": "Its shift is that of self-consistent two-component PBE0, in a triple-zeta basis with spin–orbit core potentials on heavy atoms. A light degenerate radical has its first-order lowering instead, and a free F, Cl or Br atom has its hydride's shift plus that lowering (an atom's from the DFT code's built-in PBE atom)."}, "check_against_measurements": "This kind of step is unchecked, as the check had no such case. On 16 measured enthalpies of reductive elimination (of H2, CH4, SiH4 or a halogen, mostly from groups 13 and 14), ωB97M-V is off by a mean of 11 kJ/mol (3.7%), and passes the marks that were set beforehand.", "check_of_the_search": "Of 139 random reactions that were searched again, with 2.5 times the effort and other random starts, 0 of 263 species and 2 of 32 saddles came out over 4 kJ/mol lower. The largest fall in a barrier was 41 kJ/mol (13%). The reaction enthalpies moved by a mean of 0.1 kJ/mol (0.04%). That leaves out 1 whose repeat hadn't ended.", "doubts": ["Some of these results are doubtful; see the notes after them."], "products_less_reactants": {"enthalpy_at_298_K_kJ_per_mol": {"ωB97M-V": 71.5, "PBE0-D3(BJ)": 80.0, "r²SCAN-D4": 76.0, "ωB97M(2)": 76.3}, "agreement": "The 4 values agree on its sign. They span 8 kJ/mol, or 12% of ωB97M-V's.", "its_parts_kJ_per_mol": {"ωB97M-V electronic energy": 81.6, "spin–orbit shift": 0.0, "PBE0-D3(BJ) zero-point energy": -11.6, "heating to 298 K": 1.5}, "PBE0-D3(BJ)_entropy_at_298_K_J_per_mol_K": 184, "ωB97M-V_Gibbs_energy_at_1_bar_kJ_per_mol": {"298 K": 17, "500 K": -23, "700 K": -63}, "D3(BJ)_dispersion's_part_of_PBE0's_value_kJ_per_mol": 17.0}, "barrier": {"path": "One step, in the reactant's spin, in which a hydrogen moves from the alkyl group's second carbon to the ligand's donor atom, whose bond to that group breaks. No other mechanism was searched, and one may be faster.", "no_result": "The learned potential OrbMol-v2 found a saddle point, but neither PBE0-D3(BJ) nor ωB97M-V gave one from it that joins these reactants and products. That doesn't show that there is none."}, "species": [{"species": "Mo(OiPr)4", "name": "tetraisopropoxomolybdenum", "formula": "C12H28MoO4", "spin": "triplet", "⟨S²⟩_in_ωB97M-V": 2.007, "spins_tried": ["singlet", "triplet"], "electronic_energies_of_other_low_spins_over_this_one_kJ_per_mol": {"singlet": {"ωB97M-V": 7.9, "PBE0-D3(BJ)": 16.5, "r²SCAN-D4": 13.2, "ωB97M(2)": -4.4}}, "starts_relaxed": {"by the learned potential": 110, "by DFT, until clearly higher": 5}, "in_PBE0-D3(BJ)": {"bonds_to_the_centre": [{"ligand": "OiPr", "count": 2, "distances_Å": {"Mo–O": 1.883}, "bond_order": 0.91, "relaxed_force_constant_N_per_m": 362, "ligand's_intrinsic_charge_e": -0.38}, {"ligand": "OiPr", "count": 1, "distances_Å": {"Mo–O": 1.925}, "bond_order": 0.88, "relaxed_force_constant_N_per_m": 321, "ligand's_intrinsic_charge_e": -0.4}, {"ligand": "OiPr", "count": 1, "distances_Å": {"Mo–O": 1.897}, "bond_order": 0.87, "relaxed_force_constant_N_per_m": 349, "ligand's_intrinsic_charge_e": -0.38}], "angles_degrees": {"O–Mo–O": [94, 95, 111, 115, 116, 120]}, "centre's_charge_e": {"intrinsic": 1.54, "Bader": 2.22}, "centre's_intrinsic_spin_population": 1.77, "dipole_moment_D": 1.07, "highest_filled_level_eV": -4.99, "orbital_gap_eV": 4.12, "zero_point_energy_kJ_per_mol": 1028.8, "entropy_at_298_K_J_per_mol_K": 702, "strongest_harmonic_infrared_bands_[cm⁻¹,km/mol]": [[981, 140], [991, 382], [1142, 257], [1153, 276], [3129, 228]], "atoms_Å": "Mo 0.000 0.000 0.000; C 3.944 1.175 -0.226; C 2.551 1.358 -0.790; C 2.555 1.602 -2.285; O 1.803 0.182 -0.513; H 3.901 0.991 0.848; H 4.437 0.325 -0.701; H 4.548 2.068 -0.400; H 2.061 2.204 -0.295; H 3.003 0.752 -2.806; H 3.128 2.499 -2.530; H 1.535 1.736 -2.650; C 0.270 0.947 3.342; C -0.658 -0.185 2.949; C -2.108 0.248 2.890; O -0.262 -0.744 1.704; H 1.305 0.602 3.366; H 0.011 1.331 4.331; H 0.191 1.765 2.622; H -0.558 -0.999 3.677; H -2.230 1.062 2.171; H -2.745 -0.583 2.584; H -2.447 0.602 3.866; C -1.780 3.713 0.511; C -1.554 2.514 -0.390; C -1.483 2.907 -1.853; O -0.346 1.893 -0.001; H -2.710 4.224 0.253; H -0.955 4.420 0.403; H -1.832 3.409 1.557; H -2.388 1.809 -0.262; H -1.328 2.023 -2.472; H -0.654 3.600 -2.013; H -2.407 3.394 -2.173; C -1.002 -1.407 -3.443; C -1.360 -1.634 -1.989; C -0.448 -2.656 -1.330; O -1.319 -0.393 -1.305; H -1.098 -2.329 -4.020; H 0.030 -1.054 -3.524; H -1.658 -0.654 -3.881; H -2.394 -1.994 -1.925; H -0.528 -3.626 -1.824; H 0.602 -2.347 -1.405; H -0.708 -2.800 -0.278"}}, {"species": "Mo(OH)(OiPr)3", "name": "hydroxotriisopropoxomolybdenum", "formula": "C9H22MoO4", "spin": "triplet", "⟨S²⟩_in_ωB97M-V": 2.006, "spins_tried": ["singlet", "triplet"], "electronic_energies_of_other_low_spins_over_this_one_kJ_per_mol": {"singlet": {"ωB97M-V": 11.4, "PBE0-D3(BJ)": 22.2, "r²SCAN-D4": 18.0, "ωB97M(2)": -0.8}}, "starts_relaxed": {"by the learned potential": 146, "by DFT, until clearly higher": 6}, "in_PBE0-D3(BJ)": {"bonds_to_the_centre": [{"ligand": "OH", "count": 1, "distances_Å": {"Mo–O": 1.937}, "bond_order": 0.88, "relaxed_force_constant_N_per_m": 315, "ligand's_intrinsic_charge_e": -0.43}, {"ligand": "OiPr", "count": 1, "distances_Å": {"Mo–O": 1.898}, "bond_order": 0.87, "relaxed_force_constant_N_per_m": 345, "ligand's_intrinsic_charge_e": -0.39}, {"ligand": "OiPr", "count": 2, "distances_Å": {"Mo–O": 1.877}, "bond_order": 0.91, "relaxed_force_constant_N_per_m": 366, "ligand's_intrinsic_charge_e": -0.37}], "angles_degrees": {"O–Mo–O": [87, 107, 114, 118, 119]}, "centre's_charge_e": {"intrinsic": 1.56, "Bader": 2.23}, "centre's_intrinsic_spin_population": 1.8, "dipole_moment_D": 1.1, "highest_filled_level_eV": -5.08, "orbital_gap_eV": 4.02, "zero_point_energy_kJ_per_mol": 807.9, "entropy_at_298_K_J_per_mol_K": 621, "strongest_harmonic_infrared_bands_[cm⁻¹,km/mol]": [[581, 170], [837, 131], [984, 397], [1150, 471], [3131, 166]], "atoms_Å": "Mo 0.000 0.000 0.000; O 1.875 0.486 0.027; H 2.129 0.837 0.885; C -2.471 0.104 1.741; C -1.265 0.477 2.588; C -1.018 -0.528 3.694; O -0.091 0.592 1.801; H -2.346 -0.894 1.302; H -2.637 0.831 0.942; H -3.375 0.071 2.351; H -1.442 1.464 3.032; H -1.873 -0.581 4.372; H -0.135 -0.249 4.269; H -0.852 -1.521 3.269; C 0.260 3.175 -1.656; C -0.290 1.927 -2.315; C 0.745 1.225 -3.172; O -0.815 1.044 -1.331; H 0.582 3.897 -2.409; H 1.120 2.919 -1.033; H -0.501 3.645 -1.031; H -1.148 2.199 -2.941; H 1.079 1.878 -3.980; H 1.614 0.957 -2.567; H 0.327 0.319 -3.613; C 1.784 -3.044 0.598; C 0.900 -2.825 -0.613; C 1.695 -2.436 -1.843; O -0.091 -1.846 -0.324; H 2.490 -3.857 0.416; H 2.353 -2.136 0.814; H 1.182 -3.298 1.471; H 0.342 -3.745 -0.822; H 1.030 -2.265 -2.691; H 2.266 -1.526 -1.650; H 2.395 -3.229 -2.112"}}, {"species": "propene", "name": "propene", "formula": "C3H6", "smiles": "C=CC", "spin": "singlet"}], "notes_on_the_results": {"doubts": ["The methods disagree on the spin of Mo(OiPr)4: the singlet is lower in ωB97M(2). Every value is for the triplet.", "In ωB97M-V the singlet of Mo(OH)(OiPr)3 is only 11 kJ/mol higher, which is too little to be sure of its spin."]}, "run_times": ["search over shapes, conformers and spins, with the learned potential OrbMol-v2, 3 runs (9 to 45 atoms): 18 to 1,410 s each on 4 vCPUs (AMD EPYC).", "PBE0-D3(BJ) relaxations and vibrations, in the DFT code, 2 runs (36 to 45 atoms): 2,543 to 5,708 s each on 16 vCPUs (AMD EPYC).", "single points in four functionals, with PBE0's charges and bond orders, in the DFT code, 4 runs (36 to 45 atoms): 272 to 846 s each on 16 vCPUs (AMD EPYC).", "PBE0-D3(BJ) relaxations and vibrations, in the DFT code (9 atoms): 12 s on 4 vCPUs (AMD EPYC).", "single points in four functionals, with PBE0's charges and bond orders, in the DFT code (9 atoms): 27 s on 4 vCPUs (AMD EPYC).", "PBE0 single points without and with spin–orbit coupling, in the DFT code, 2 runs (36 to 45 atoms): 187 to 262 s each on 16 vCPUs (AMD EPYC).", "PBE0 single points without and with spin–orbit coupling, in the DFT code (9 atoms): 4 s on 4 vCPUs (AMD EPYC).", "search for the saddle point, with the learned potential OrbMol-v2 (45 atoms): 2,757 s on 4 vCPUs (AMD EPYC).", "PBE0-D3(BJ) saddle search and vibrations, in the DFT code (45 atoms): 7,536 s on 16 vCPUs (AMD EPYC).", "ωB97M-V saddle search, relaxations and vibrations, in the DFT code (45 atoms): 281 s on one H200."]}